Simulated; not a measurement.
{"material": "amorphous Cu₅₉Zr₄₁", "nominal_atomic_percent": {"Cu": 59.0, "Zr": 41.0}, "how_its_cells_were_made": "The learned potential PET-MAD-S 1.6 cooled 6 melts of about 100 atoms (starting temperature 1800 to 1900 K) at 14 to 15 K/ps, with its pressure corrected to DFT's, to 45% of their starting temperature, and then to 300 K in a few ps. VASP, in r²SCAN at one k-point, without spin, then relaxed each glass's atoms and volume at 0 K. So fast a quench leaves more disorder than a real glass has, and the composition may really crystallise or unmix.", "cell": "Number 4 of 6. One cell's values scatter about the glass's.", "atoms_in_the_cell": {"Cu": 60, "Zr": 42}, "structure": {"method": "A learned potential's quench, relaxed in r²SCAN by VASP.", "cubic_cell_side_angstrom": 11.872, "positions_angstrom": {"Cu": [[5.65, 5.75, 2.1], [7.15, 7.75, 9.08], [7.21, 3.51, 10.24], [11.75, 1.38, 5.5], [11.36, 5.31, 5.16], [9.63, 0.82, 9.51], [5.13, 7.93, 3.25], [8.45, 6.24, 2.21], [5.9, 9.96, 9.36], [10.51, 2.66, 1.83], [3.38, 10.26, 6.17], [1.23, 7.02, 4.73], [10.97, 10.65, 9.07], [3.14, 10.46, 0.66], [5.75, 2.84, 8.18], [7.6, 7.49, 6.55], [3.58, 7.8, 5.16], [2.79, 3.31, 11.32], [3.81, 5.41, 0.26], [3.13, 0.85, 11.3], [0.46, 3.57, 10.03], [5.09, 1.8, 10.21], [8.98, 9.5, 5.64], [4.8, 4.32, 9.96], [0.3, 6.11, 2.76], [2.68, 3.46, 1.78], [7.63, 7.51, 4.15], [11.65, 7.24, 6.78], [9.86, 5.73, 7.42], [2.14, 0.55, 4.68], [4.59, 11.76, 4.45], [0.27, 0.97, 3.08], [1.36, 9.1, 5.72], [10.23, 4.73, 2.97], [10.98, 8.95, 10.83], [2.35, 6.85, 6.94], [0.49, 8.57, 2.95], [10.7, 11.58, 11.51], [5.21, 10.34, 2.37], [2.38, 5.0, 5.14], [8.64, 10.89, 3.71], [0.38, 0.97, 9.83], [7.86, 11.02, 1.41], [8.73, 5.87, 9.69], [10.57, 2.27, 11.27], [1.92, 2.67, 6.14], [7.56, 9.86, 7.59], [7.3, 0.22, 5.73], [3.53, 8.88, 10.16], [5.48, 10.93, 7.06], [4.87, 6.82, 9.85], [10.05, 0.28, 1.94], [8.88, 7.64, 11.36], [10.61, 6.91, 1.12], [8.3, 2.32, 7.23], [11.82, 2.15, 7.84], [11.19, 9.66, 6.78], [0.82, 10.78, 1.74], [6.37, 8.54, 11.14], [10.41, 3.32, 6.27]], "Zr": [[6.56, 2.95, 5.49], [11.36, 6.44, 10.13], [6.31, 9.68, 4.88], [5.23, 2.99, 0.74], [9.35, 1.77, 4.18], [8.09, 1.53, 0.11], [6.88, 5.23, 7.89], [0.82, 1.49, 0.61], [8.67, 5.07, 5.16], [0.7, 4.76, 7.49], [9.72, 0.04, 6.93], [4.15, 3.16, 3.93], [2.63, 2.46, 8.92], [11.41, 10.71, 4.35], [9.59, 8.27, 8.31], [0.75, 3.43, 3.68], [4.15, 1.28, 6.59], [1.23, 10.54, 10.84], [1.21, 11.66, 7.27], [3.3, 0.78, 2.24], [2.45, 5.78, 9.87], [6.99, 0.51, 8.8], [9.8, 3.55, 9.02], [4.87, 8.09, 7.52], [2.9, 9.64, 3.38], [9.4, 4.55, 0.26], [3.93, 4.7, 7.18], [3.64, 11.3, 9.0], [10.29, 7.61, 4.24], [3.02, 6.08, 2.75], [8.43, 10.28, 10.69], [1.35, 7.78, 0.51], [0.66, 4.69, 0.53], [1.33, 8.62, 8.55], [4.32, 8.06, 0.67], [7.49, 3.74, 2.64], [5.57, 11.42, 11.74], [10.2, 9.55, 1.54], [7.23, 8.47, 1.73], [6.47, 0.93, 2.88], [5.61, 5.92, 4.96], [6.68, 5.86, 11.47]]}}, "density": {"method": "The volume that VASP's r²SCAN gave after the learned potential's quench.", "known_error": "Against 31 measured amorphous metals it was 3% high on average, and its root-mean-square error in a change was 9%.", "g_per_cm3": 7.59}, "resistivity": {"method": "Calculated by the Kubo–Greenwood formula, in r²SCAN without spin, by our plane-wave PAW DFT code, at 500 eV on a shifted 3×3×3 mesh. The formula's delta function is broadened to a half-width of 0.1 eV at 1/e of its height. The conductivity is averaged over the axes. The structure is VASP's relaxed one, with no thermal motion, so the temperature enters only by the Fermi function. Spin–orbit coupling, localisation beyond the cell, and a real sample's impurities, voids and surfaces are left out.", "known_error": "It narrowly missed our bar on 93 measured amorphous metals with under 40% of Mn, Fe and Co. It was about 10% low on average, and the root-mean-square error of the logarithm was 26% (32% among films), against 53% for one constant. By a split made afterwards, the 71 that are based on transition metals give 21% against 28%, with 83% of clearly different pairs in the right order, where our bar is 85%. All ten that measure over 300 µΩ cm came out at 0.4 to 0.7 of that. Only one of the 93 held nitrogen, and none was a boride or phosphide of an early transition metal.", "at_300_k_microohm_cm": 171.0, "at_other_broadenings_microohm_cm": {"0.05 eV": 170.0, "0.2 eV": 168.0, "0.4 eV": 162.0}, "notes_on_the_results": {"cautions": ["Among the checked alloys that were calculated at 100 to 200 µΩ cm, one constant did as well as this method (22%), so a small difference from another such alloy may not be real."]}}, "density_of_states": {"method": "Our sums over the same levels, in r²SCAN without spin, by our plane-wave PAW DFT code, each broadened by exp(−x²/s²) with s = 0.15 eV, and counting both spins.", "known_error": "It wasn't checked against measurements. A measured Sommerfeld coefficient is larger than the bare one, by the electrons' coupling to vibrations and spins.", "at_the_fermi_level_per_ev_and_atom": 0.75}, "run_times": ["r²SCAN ground state and Kubo–Greenwood sums in our DFT code (102 atoms): 352 s on 16 vCPUs (AMD EPYC)."]}